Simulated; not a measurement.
{"series": "A free film of polar orthorhombic (Pca2₁) HfO2 with (101) faces, 8 layers of cations thick, at its crystal's own lattice, with n × (O added as a peroxide) on each face of the cell", "what_changes": "the number n", "about": "These values are gathered from the members' own records, and the series may have further members that aren't given here. A pair of members is compared in the methods that have both. The methods disagree on it if two put it in opposite orders, each by more than any stated margin, and it's otherwise too close to tell if one is within that margin. Signs are counted likewise. A percentage is null where the mean size is within the margin. Agreement between methods doesn't show that they're right.", "quantities": [{"quantity": "the film's energy over the compound's usual crystal, against free O2 at 0 K, in meV per cation", "methods_and_checks": ["Single points, in VASP unless another code is named, on r²SCAN+rVV10 structures that the learned potential PET-MAD searched, at 0 K with static nuclei. One-shot HSE06 is HSE06's energy and levels on r²SCAN+rVV10's orbitals, without self-consistency. It hasn't been checked against measurements. A search with twice the effort, from another seed, found a lower form, by over 0.02 J/m², in 3 of 34 films with an ending or moved ions that keep their phase. The largest gain was 0.09 J/m², or 8% of their mean surface energy. The records give the forms so found, but a film with no such start may have missed as much."], "members": [{"member": "n = 1", "note": "A film that we count as having left this phase is 0.02 J/m² lower in r²SCAN+rVV10. Its faces have over 11 μC/cm² of uncancelled charge. The bare film that its change counts from is only metastable, 0.27 J/m² over one that has left the phase, in r²SCAN+rVV10.", "r²SCAN+rVV10": 664.4, "r²SCAN": 617.9, "PBEsol": 560.7, "LDA": 574.1, "one-shot HSE06": 595.0, "HSE06": 592.7}, {"member": "n = 3", "note": "Its faces have over 11 μC/cm² of uncancelled charge. The bare film that its change counts from is only metastable, 0.27 J/m² over one that has left the phase, in r²SCAN+rVV10.", "r²SCAN+rVV10": 786.8, "r²SCAN": 763.1, "PBEsol": 680.3, "LDA": 637.8, "one-shot HSE06": 782.1}], "agreement": {"margin": 3.0, "all methods": {"on_each_member's_sign": {"agree": 2, "disagree": 0}, "on_each_pair's_order": {"agree": 1, "disagree": 0}}, "r²SCAN against r²SCAN+rVV10": {"on_each_member's_sign": {"agree": 2, "disagree": 0}, "on_each_pair's_order": {"agree": 1, "disagree": 0}, "mean_difference": -35.1, "mean_absolute_difference_as_percent_of_the_mean_size": 4.8, "mean_absolute_difference_in_changes_between_members_as_percent_of_their_mean_size": 18.6}, "PBEsol against r²SCAN+rVV10": {"on_each_member's_sign": {"agree": 2, "disagree": 0}, "on_each_pair's_order": {"agree": 1, "disagree": 0}, "mean_difference": -105.0, "mean_absolute_difference_as_percent_of_the_mean_size": 14.5, "mean_absolute_difference_in_changes_between_members_as_percent_of_their_mean_size": 2.3}, "LDA against r²SCAN+rVV10": {"on_each_member's_sign": {"agree": 2, "disagree": 0}, "on_each_pair's_order": {"agree": 1, "disagree": 0}, "mean_difference": -120.0, "mean_absolute_difference_as_percent_of_the_mean_size": 16.5, "mean_absolute_difference_in_changes_between_members_as_percent_of_their_mean_size": 48.0}, "one-shot HSE06 against r²SCAN+rVV10": {"on_each_member's_sign": {"agree": 2, "disagree": 0}, "on_each_pair's_order": {"agree": 1, "disagree": 0}, "mean_difference": -37.0, "mean_absolute_difference_as_percent_of_the_mean_size": 5.1, "mean_absolute_difference_in_changes_between_members_as_percent_of_their_mean_size": 52.9}}}, {"quantity": "the film's gap, in eV", "methods_and_checks": ["Single points, in VASP unless another code is named, on r²SCAN+rVV10 structures that the learned potential PET-MAD searched, at 0 K with static nuclei. One-shot HSE06 is HSE06's energy and levels on r²SCAN+rVV10's orbitals, without self-consistency. The crystals' ionisation energies in HSE06, one-shot or self-consistent, against 9 from photoemission on oxides and GaN: 7% off on average (our mark is 10%), and 3 are too large in size; the changes between them are 71% off (mark 50%), and 24 of 27 go the right way. This missed our marks. A search with twice the effort, from another seed, found a lower form, by over 0.02 J/m², in 3 of 34 films with an ending or moved ions that keep their phase. The largest gain was 0.09 J/m², or 8% of their mean surface energy. The records give the forms so found, but a film with no such start may have missed as much. One-shot gaps are wider than self-consistent ones by 10% in TiO2, 32% in CeO2, and within 5% of them in our other compounds that had both."], "members": [{"member": "n = 1", "note": "A film that we count as having left this phase is 0.02 J/m² lower in r²SCAN+rVV10. Its faces have over 11 μC/cm² of uncancelled charge. The bare film that its change counts from is only metastable, 0.27 J/m² over one that has left the phase, in r²SCAN+rVV10.", "r²SCAN+rVV10": 1.86, "one-shot HSE06": 3.27, "HSE06": 2.99}, {"member": "n = 3", "note": "Its faces have over 11 μC/cm² of uncancelled charge. The bare film that its change counts from is only metastable, 0.27 J/m² over one that has left the phase, in r²SCAN+rVV10.", "r²SCAN+rVV10": 1.8, "one-shot HSE06": 3.29}], "agreement": {"margin": 0.05, "all methods": {"on_each_member's_sign": {"agree": 2, "disagree": 0}, "on_each_pair's_order": {"agree": 0, "disagree": 0, "too_close_to_tell": 1}}, "one-shot HSE06 against r²SCAN+rVV10": {"on_each_member's_sign": {"agree": 2, "disagree": 0}, "on_each_pair's_order": {"agree": 0, "disagree": 0, "too_close_to_tell": 1}, "mean_difference": 1.45, "mean_absolute_difference_as_percent_of_the_mean_size": 79.2, "mean_absolute_difference_in_changes_between_members_as_percent_of_their_mean_size": 133.3}}}, {"quantity": "the energy of the change from the bare film, against free O2 at 0 K, in eV for each (O added as a peroxide)", "methods_and_checks": ["Single points, in VASP unless another code is named, on r²SCAN+rVV10 structures that the learned potential PET-MAD searched, at 0 K with static nuclei. One-shot HSE06 is HSE06's energy and levels on r²SCAN+rVV10's orbitals, without self-consistency. It hasn't been checked against measurements. A search with twice the effort, from another seed, found a lower form, by over 0.02 J/m², in 3 of 34 films with an ending or moved ions that keep their phase. The largest gain was 0.09 J/m², or 8% of their mean surface energy. The records give the forms so found, but a film with no such start may have missed as much."], "members": [{"member": "n = 1", "note": "A film that we count as having left this phase is 0.02 J/m² lower in r²SCAN+rVV10. Its faces have over 11 μC/cm² of uncancelled charge. The bare film that its change counts from is only metastable, 0.27 J/m² over one that has left the phase, in r²SCAN+rVV10.", "r²SCAN+rVV10": -0.426, "r²SCAN": -0.317, "PBEsol": -0.469, "LDA": -0.808, "one-shot HSE06": -0.202, "HSE06": -0.206}, {"member": "n = 3", "note": "Its faces have over 11 μC/cm² of uncancelled charge. The bare film that its change counts from is only metastable, 0.27 J/m² over one that has left the phase, in r²SCAN+rVV10.", "r²SCAN+rVV10": 0.184, "r²SCAN": 0.282, "PBEsol": 0.163, "LDA": -0.099, "one-shot HSE06": 0.432}], "agreement": {"margin": 0.03, "all methods": {"on_each_member's_sign": {"agree": 1, "disagree": 1}, "on_each_pair's_order": {"agree": 1, "disagree": 0}}, "r²SCAN against r²SCAN+rVV10": {"on_each_member's_sign": {"agree": 2, "disagree": 0}, "on_each_pair's_order": {"agree": 1, "disagree": 0}, "mean_difference": 0.103, "mean_absolute_difference_as_percent_of_the_mean_size": 33.9, "mean_absolute_difference_in_changes_between_members_as_percent_of_their_mean_size": 1.8}, "PBEsol against r²SCAN+rVV10": {"on_each_member's_sign": {"agree": 2, "disagree": 0}, "on_each_pair's_order": {"agree": 1, "disagree": 0}, "mean_difference": -0.032, "mean_absolute_difference_as_percent_of_the_mean_size": 10.5, "mean_absolute_difference_in_changes_between_members_as_percent_of_their_mean_size": 3.6}, "LDA against r²SCAN+rVV10": {"on_each_member's_sign": {"agree": 1, "disagree": 1}, "on_each_pair's_order": {"agree": 1, "disagree": 0}, "mean_difference": -0.333, "mean_absolute_difference_as_percent_of_the_mean_size": 109.0, "mean_absolute_difference_in_changes_between_members_as_percent_of_their_mean_size": 16.2}, "one-shot HSE06 against r²SCAN+rVV10": {"on_each_member's_sign": {"agree": 2, "disagree": 0}, "on_each_pair's_order": {"agree": 1, "disagree": 0}, "mean_difference": 0.236, "mean_absolute_difference_as_percent_of_the_mean_size": 77.4, "mean_absolute_difference_in_changes_between_members_as_percent_of_their_mean_size": 3.9}}}, {"quantity": "the vacuum's level beside the polarisation's negative face, over that beside its positive one, in eV", "methods_and_checks": ["Single points, in VASP unless another code is named, on r²SCAN+rVV10 structures that the learned potential PET-MAD searched, at 0 K with static nuclei. One-shot HSE06 is HSE06's energy and levels on r²SCAN+rVV10's orbitals, without self-consistency. It hasn't been checked against measurements. A search with twice the effort, from another seed, found a lower form, by over 0.02 J/m², in 3 of 34 films with an ending or moved ions that keep their phase. The largest gain was 0.09 J/m², or 8% of their mean surface energy. The records give the forms so found, but a film with no such start may have missed as much."], "members": [{"member": "n = 1", "note": "A film that we count as having left this phase is 0.02 J/m² lower in r²SCAN+rVV10. Its faces have over 11 μC/cm² of uncancelled charge. The bare film that its change counts from is only metastable, 0.27 J/m² over one that has left the phase, in r²SCAN+rVV10.", "r²SCAN+rVV10": 2.94, "r²SCAN": 2.95, "PBEsol": 2.73, "LDA": 2.7}, {"member": "n = 3", "note": "Its faces have over 11 μC/cm² of uncancelled charge. The bare film that its change counts from is only metastable, 0.27 J/m² over one that has left the phase, in r²SCAN+rVV10.", "r²SCAN+rVV10": 2.18, "r²SCAN": 2.19, "PBEsol": 2.02, "LDA": 2.01}], "agreement": {"margin": 0.05, "all methods": {"on_each_member's_sign": {"agree": 2, "disagree": 0}, "on_each_pair's_order": {"agree": 1, "disagree": 0}}, "r²SCAN against r²SCAN+rVV10": {"on_each_member's_sign": {"agree": 2, "disagree": 0}, "on_each_pair's_order": {"agree": 1, "disagree": 0}, "mean_difference": 0.01, "mean_absolute_difference_as_percent_of_the_mean_size": 0.4, "mean_absolute_difference_in_changes_between_members_as_percent_of_their_mean_size": 0.0}, "PBEsol against r²SCAN+rVV10": {"on_each_member's_sign": {"agree": 2, "disagree": 0}, "on_each_pair's_order": {"agree": 1, "disagree": 0}, "mean_difference": -0.185, "mean_absolute_difference_as_percent_of_the_mean_size": 7.2, "mean_absolute_difference_in_changes_between_members_as_percent_of_their_mean_size": 6.6}, "LDA against r²SCAN+rVV10": {"on_each_member's_sign": {"agree": 2, "disagree": 0}, "on_each_pair's_order": {"agree": 1, "disagree": 0}, "mean_difference": -0.205, "mean_absolute_difference_as_percent_of_the_mean_size": 8.0, "mean_absolute_difference_in_changes_between_members_as_percent_of_their_mean_size": 9.2}}}, {"quantity": "the polar shift in the film's middle, as a percentage of the crystal's", "methods_and_checks": ["Single points, in VASP unless another code is named, on r²SCAN+rVV10 structures that the learned potential PET-MAD searched, at 0 K with static nuclei. One-shot HSE06 is HSE06's energy and levels on r²SCAN+rVV10's orbitals, without self-consistency. It hasn't been checked against measurements. A search with twice the effort, from another seed, found a lower form, by over 0.02 J/m², in 3 of 34 films with an ending or moved ions that keep their phase. The largest gain was 0.09 J/m², or 8% of their mean surface energy. The records give the forms so found, but a film with no such start may have missed as much."], "members": [{"member": "n = 1", "note": "A film that we count as having left this phase is 0.02 J/m² lower in r²SCAN+rVV10. Its faces have over 11 μC/cm² of uncancelled charge. The bare film that its change counts from is only metastable, 0.27 J/m² over one that has left the phase, in r²SCAN+rVV10.", "r²SCAN+rVV10": 44.0}, {"member": "n = 3", "note": "Its faces have over 11 μC/cm² of uncancelled charge. The bare film that its change counts from is only metastable, 0.27 J/m² over one that has left the phase, in r²SCAN+rVV10.", "r²SCAN+rVV10": 53.0}]}]}